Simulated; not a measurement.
{"material": "LaRh₂ on c-BN(001)", "family": "contacts to nitride semiconductors", "design": {"semiconductor": "c-BN", "face": "(001)", "contact": "LaRh2"}, "name": "LaRh₂ on c-BN(001)", "semiconductor": "c-BN", "semiconductor_face": "(001)", "contact": "LaRh2", "contact_structure": "relaxed from COD 1539384", "contact_space_group": "Fd-3m", "spin": "none, so any magnetic order is left out", "terminating_element": null, "segregated_element": null, "method": "Periodic cells of alternating semiconductor and contact, each with two interfaces and its own orientation of the contact, which takes the strain. The learned potential PET-MAD chose each cell's endings and arrangement. Our DFT code then relaxed all but the semiconductor's middle in r²SCAN (PAW, 480 eV). A barrier joins r²SCAN's Fermi level to the bulk's HSE06 band edges through the electrostatic potential in that middle, with spin–orbit coupling in the valence edge. It and the interface energy are means of the cell's two interfaces. The interface energy is against the bulk semiconductor and the strained contact, whose strain energy is the learned potential's, at the chemical potentials given, which are in the middle of any range that is left free, and against the pure element for any added atoms. That with no reservoir has each cell at the potentials that favour it least, of those that the two crystals allow. A relaxation has settled once its forces are under 0.12 eV/Å and the next step promises under 0.03 eV, or once they are under 0.35 eV/Å and two steps have gained under 0.03 eV.", "check_against_measurements": {"summary": "This method failed its comparison with measurements on such contacts. Against published electron barriers of 13 contacts on GaN and AlN, it was 1.16 eV off (root mean square), though studies of n-type and p-type layers differ by more than that among themselves. Within one study, the difference between two contacts was 1.00 eV off, which is worse than the 0.42 eV of predicting none. AlGaN₂, BN, most compounds and interface energies are unchecked. That comparison came before the search was made to favour stoichiometric faces, and a rerun of most of its cases was still worse than predicting none. The calculated gaps of GaN and AlN are 3.15 and 5.61 eV, against a measured 3.43 (Liu et al., MRS Proceedings) and 6.02 (Physical Review B 82, 075208, 2010). So these values are this method's, and aren't known to be a real contact's.", "properties": {}}, "notes": ["every interface is clean and at 0 K; the search lets the outer 3 to 4 Å of each crystal mix, which for a reactive metal can take up most or all of the contact, as that may be only 11 Å thick", "the search is short and can miss the lowest arrangement, and the barriers have no image lowering or band bending", "the k-mesh is shifted to leave out the zone's centre, so states at a band's very edge aren't sampled; a negative barrier means that the Fermi level lies in the band, and its size is rough", "VASP supplied the band edges' small steps from the k-mesh to the true extrema, and the spin–orbit shift", "in choosing the cells, any more or less N than a stoichiometric face has was priced at whichever end of the semiconductor's range of chemical potentials favours it least"], "electron_barrier_eV": 3.68, "hole_barrier_eV": 2.1, "hse06_band_gap_eV": 5.78, "interface_energy_J_per_m2": 3.34, "interface_energy_with_no_reservoir_J_per_m2": 3.65, "values_are": "means over the cells", "cells_without_a_result": 0, "barrier_standard_error_eV": 0.47, "barrier_standard_error_is": "from these cells' scatter", "chemical_potentials_against_the_elements_eV": {"B": -1.32, "N": -1.32, "La": -1.1, "Rh": -0.55}, "cells": [{"contact_face": "(100)", "contact_strains_percent": [5.6, 5.6], "area_angstrom2": 32.6, "formula": "B52La9N52Rh16", "electron_barrier_eV": 3.56, "hole_barrier_eV": 2.22, "interface_energy_J_per_m2": 3.07, "rough_electron_barriers_at_the_semiconductors_upper_and_lower_faces_from_the_field_in_its_middle_eV": [3.18, 3.94], "k_mesh": [6, 6, 1], "largest_force_eV_per_angstrom": 0.337, "relaxation_settled": true, "thickest_mixed_layer_angstrom": 0.1, "contact_atoms": 25, "contact_atoms_over_3.6_angstrom_from_the_semiconductors": 17, "structure_from_the_learned_potential": {"lattice_angstrom": [[2.555, 5.11, 0.0], [-5.11, 2.555, 0.0], [-1.294, 1.081, 34.297]], "species": ["Rh", "Rh", "La", "Rh", "Rh", "La", "B", "B", "B", "N", "N", "N", "N", "N", "B", "B", "B", "B", "B", "N", "N", "N", "N", "N", "B", "B", "B", "B", "B", "N", "N", "N", "N", "N", "B", "B", "B", "B", "B", "N", "N", "N", "N", "N", "B", "B", "B", "B", "B", "N", "N", "N", "N", "N", "B", "B", "B", "B", "B", "N", "N", "N", "N", "N", "B", "B", "B", "B", "B", "N", "N", "N", "N", "N", "B", "B", "B", "B", "B", "N", "N", "N", "N", "N", "B", "B", "B", "B", "B", "N", "N", "N", "N", "N", "B", "B", "B", "B", "B", "N", "N", "N", "N", "N", "B", "B", "B", "B", "N", "La", "N", "Rh", "Rh", "La", "Rh", "Rh", "La", "Rh", "Rh", "La", "Rh", "Rh", "La", "Rh", "Rh", "La", "Rh", "Rh", "La"], "cartesian_positions_angstrom": [[-0.7, 5.069, -12.55], [-1.887, 2.59, -12.546], [-0.006, 0.004, -11.708], [0.037, 3.348, -10.643], [-2.613, 4.31, -10.641], [-2.565, 1.275, -9.748], [1.113, 3.776, -8.92], [-1.289, 3.832, -8.93], [-3.7, 3.885, -8.926], [-3.847, 2.671, -8.138], [1.268, 4.998, -8.14], [-1.272, 5.053, -8.082], [1.261, 2.549, -8.084], [-1.306, 2.611, -8.086], [2.544, 5.105, -7.27], [-0.008, 5.082, -7.209], [-2.565, 2.58, -7.212], [-2.52, 5.122, -7.19], [-0.062, 2.54, -7.191], [-0.013, 6.387, -6.327], [-0.027, 1.268, -6.323], [-2.542, 6.393, -6.316], [-2.567, 3.838, -6.282], [-0.002, 3.82, -6.284], [-1.292, 1.272, -5.416], [1.278, 3.827, -5.408], [-3.85, 3.831, -5.41], [-1.279, 6.388, -5.408], [-1.282, 3.834, -5.388], [-3.836, 5.105, -4.512], [1.273, 5.106, -4.514], [-1.28, 5.113, -4.499], [-3.837, 2.556, -4.51], [-1.288, 2.55, -4.506], [-0.001, 5.11, -3.607], [-2.562, 2.554, -3.606], [-2.561, 5.111, -3.607], [-0.004, 0.0, -3.612], [-0.003, 2.556, -3.611], [0.0, 6.387, -2.71], [-2.555, 3.832, -2.71], [-2.555, 6.387, -2.71], [0.0, 1.278, -2.71], [0.0, 3.832, -2.71], [1.278, 3.832, -1.807], [-1.278, 1.278, -1.807], [-1.278, 3.832, -1.807], [-1.278, 6.387, -1.807], [-3.832, 3.832, -1.807], [1.278, 5.11, -0.903], [-1.278, 2.555, -0.903], [-1.278, 5.11, -0.903], [-3.832, 2.555, -0.903], [-3.832, 5.11, -0.903], [-2.555, 5.11, 0.0], [0.0, 0.0, 0.0], [0.0, 2.555, 0.0], [0.0, 5.11, 0.0], [-2.555, 2.555, 0.0], [-2.555, 6.387, 0.903], [0.0, 1.278, 0.903], [0.0, 3.832, 0.903], [0.0, 6.387, 0.903], [-2.555, 3.832, 0.903], [-1.278, 3.832, 1.807], [-1.278, 6.387, 1.807], [-3.832, 3.832, 1.807], [1.278, 3.832, 1.807], [-1.278, 1.278, 1.807], [-1.278, 5.11, 2.71], [-3.832, 2.555, 2.71], [-3.832, 5.11, 2.71], [1.278, 5.11, 2.71], [-1.278, 2.555, 2.71], [0.0, 2.557, 3.609], [-0.0, 5.108, 3.603], [-2.554, 2.55, 3.601], [-2.554, 5.106, 3.606], [0.001, -0.006, 3.606], [-0.0, 6.386, 4.508], [-2.55, 6.382, 4.512], [0.002, 3.836, 4.519], [0.004, 1.271, 4.516], [-2.548, 3.825, 4.514], [1.284, 3.835, 5.403], [-1.281, 1.268, 5.402], [-1.271, 6.388, 5.406], [-3.824, 3.818, 5.414], [-1.275, 3.839, 5.412], [1.282, 5.109, 6.302], [-1.28, 2.555, 6.305], [-3.832, 5.094, 6.312], [-1.275, 5.124, 6.325], [-3.821, 2.535, 6.326], [-0.017, 2.568, 7.162], [-2.541, 5.162, 7.207], [-2.556, 7.622, 7.209], [0.009, 5.143, 7.221], [-2.54, 2.515, 7.232], [-0.037, 3.82, 8.086], [-2.64, 6.386, 8.09], [-2.439, 1.277, 8.121], [0.028, 1.23, 8.138], [-2.537, 3.808, 8.172], [-3.824, 4.147, 8.83], [1.236, 3.752, 8.96], [-1.24, 3.889, 8.993], [-1.252, 1.204, 9.022], [1.212, 2.523, 9.9], [-1.325, 6.855, 10.139], [-1.075, 4.446, 10.294], [0.882, 5.026, 10.781], [-0.791, 2.409, 10.825], [-2.813, 4.616, 12.112], [-0.073, 0.406, 12.804], [-2.514, 1.679, 12.863], [-0.03, 3.752, 13.856], [-3.286, 3.54, 14.708], [-1.973, 6.175, 14.6], [-1.281, 1.144, 15.555], [-1.299, 4.282, 16.408], [1.232, 3.007, 16.404], [-3.882, 2.333, 17.323], [0.616, 4.928, 18.196], [-0.676, 2.368, 18.216], [-2.605, 4.902, 19.106], [-0.065, 0.44, 20.034], [-2.548, 1.715, 20.044], [-0.038, 3.651, 20.804]]}, "structure_relaxed_in_r2scan": {"lattice_angstrom": [[2.555, 5.11, 0.0], [-5.11, 2.555, 0.0], [-1.305, 1.099, 34.217]], "species": ["Rh", "Rh", "La", "Rh", "Rh", "La", "B", "B", "B", "N", "N", "N", "N", "N", "B", "B", "B", "B", "B", "N", "N", "N", "N", "N", "B", "B", "B", "B", "B", "N", "N", "N", "N", "N", "B", "B", "B", "B", "B", "N", "N", "N", "N", "N", "B", "B", "B", "B", "B", "N", "N", "N", "N", "N", "B", "B", "B", "B", "B", "N", "N", "N", "N", "N", "B", "B", "B", "B", "B", "N", "N", "N", "N", "N", "B", "B", "B", "B", "B", "N", "N", "N", "N", "N", "B", "B", "B", "B", "B", "N", "N", "N", "N", "N", "B", "B", "B", "B", "B", "N", "N", "N", "N", "N", "B", "B", "B", "B", "N", "La", "N", "Rh", "Rh", "La", "Rh", "Rh", "La", "Rh", "Rh", "La", "Rh", "Rh", "La", "Rh", "Rh", "La", "Rh", "Rh", "La"], "cartesian_positions_angstrom": [[-0.669, 5.042, -12.515], [-1.904, 2.602, -12.506], [-0.009, -0.005, -11.686], [0.028, 3.326, -10.613], [-2.593, 4.329, -10.614], [-2.559, 1.273, -9.751], [1.13, 3.78, -8.92], [-1.286, 3.831, -8.91], [-3.699, 3.88, -8.922], [-3.833, 2.657, -8.152], [1.275, 5.002, -8.149], [-1.271, 5.059, -8.089], [1.273, 2.552, -8.091], [-1.291, 2.602, -8.095], [2.557, 5.105, -7.276], [-0.009, 5.084, -7.207], [-2.552, 2.579, -7.211], [-2.519, 5.119, -7.189], [-0.047, 2.538, -7.19], [-0.005, 6.388, -6.335], [-0.024, 1.268, -6.327], [-2.541, 6.386, -6.324], [-2.569, 3.841, -6.292], [-0.001, 3.82, -6.293], [-1.287, 1.278, -5.419], [1.277, 3.831, -5.413], [-3.845, 3.829, -5.412], [-1.276, 6.386, -5.417], [-1.284, 3.833, -5.4], [-3.831, 5.108, -4.512], [1.281, 5.11, -4.519], [-1.275, 5.111, -4.505], [-3.836, 2.552, -4.514], [-1.28, 2.556, -4.507], [0.006, 5.111, -3.616], [-2.558, 2.554, -3.615], [-2.554, 5.11, -3.612], [-0.001, -0.0, -3.615], [-0.001, 2.555, -3.614], [0.0, 6.387, -2.71], [-2.555, 3.832, -2.71], [-2.555, 6.387, -2.71], [0.0, 1.278, -2.71], [0.0, 3.832, -2.71], [1.278, 3.832, -1.807], [-1.278, 1.278, -1.807], [-1.278, 3.832, -1.807], [-1.278, 6.387, -1.807], [-3.832, 3.832, -1.807], [1.278, 5.11, -0.903], [-1.278, 2.555, -0.903], [-1.278, 5.11, -0.903], [-3.832, 2.555, -0.903], [-3.832, 5.11, -0.903], [-2.555, 5.11, 0.0], [0.0, 0.0, 0.0], [0.0, 2.555, 0.0], [0.0, 5.11, 0.0], [-2.555, 2.555, 0.0], [-2.555, 6.387, 0.903], [0.0, 1.278, 0.903], [0.0, 3.832, 0.903], [0.0, 6.387, 0.903], [-2.555, 3.832, 0.903], [-1.278, 3.832, 1.807], [-1.278, 6.387, 1.807], [-3.832, 3.832, 1.807], [1.278, 3.832, 1.807], [-1.278, 1.278, 1.807], [-1.278, 5.11, 2.71], [-3.832, 2.555, 2.71], [-3.832, 5.11, 2.71], [1.278, 5.11, 2.71], [-1.278, 2.555, 2.71], [-0.002, 2.554, 3.612], [0.001, 5.108, 3.606], [-2.553, 2.548, 3.606], [-2.554, 5.103, 3.608], [-0.0, -0.003, 3.608], [-0.002, 6.384, 4.511], [-2.554, 6.382, 4.509], [0.0, 3.836, 4.518], [0.01, 1.27, 4.515], [-2.551, 3.825, 4.518], [1.281, 3.832, 5.41], [-1.275, 1.265, 5.404], [-1.276, 6.387, 5.412], [-3.825, 3.816, 5.42], [-1.276, 3.836, 5.414], [1.278, 5.106, 6.306], [-1.274, 2.554, 6.303], [-3.829, 5.09, 6.316], [-1.28, 5.121, 6.33], [-3.817, 2.534, 6.334], [-0.013, 2.565, 7.171], [-2.542, 5.163, 7.223], [-2.555, 7.622, 7.215], [0.007, 5.136, 7.233], [-2.536, 2.51, 7.24], [-0.033, 3.812, 8.102], [-2.647, 6.387, 8.101], [-2.449, 1.276, 8.132], [0.027, 1.228, 8.14], [-2.541, 3.805, 8.179], [-3.825, 4.145, 8.83], [1.229, 3.773, 8.998], [-1.238, 3.866, 9.004], [-1.255, 1.2, 9.032], [1.214, 2.48, 9.924], [-1.347, 6.814, 10.155], [-1.038, 4.408, 10.302], [0.882, 5.07, 10.769], [-0.759, 2.37, 10.885], [-2.793, 4.573, 12.107], [-0.054, 0.419, 12.82], [-2.497, 1.657, 12.913], [0.01, 3.752, 13.875], [-3.283, 3.51, 14.763], [-1.982, 6.194, 14.614], [-1.274, 1.144, 15.57], [-1.32, 4.301, 16.416], [1.216, 3.016, 16.388], [-3.883, 2.318, 17.306], [0.618, 4.917, 18.194], [-0.7, 2.365, 18.185], [-2.61, 4.906, 19.04], [-0.07, 0.434, 20.026], [-2.574, 1.752, 20.014], [-0.045, 3.652, 20.714]]}}, {"contact_face": "(100)", "contact_strains_percent": [-5.5, -5.5], "area_angstrom2": 26.1, "formula": "B40La7N40Rh12", "electron_barrier_eV": 4.55, "hole_barrier_eV": 1.23, "interface_energy_J_per_m2": 3.27, "rough_electron_barriers_at_the_semiconductors_upper_and_lower_faces_from_the_field_in_its_middle_eV": [4.75, 4.34], "k_mesh": [6, 6, 1], "largest_force_eV_per_angstrom": 0.309, "relaxation_settled": true, "thickest_mixed_layer_angstrom": 0.0, "contact_atoms": 19, "contact_atoms_over_3.6_angstrom_from_the_semiconductors": 13, "structure_from_the_learned_potential": {"lattice_angstrom": [[5.11, 0.0, 0.0], [0.0, 5.11, 0.0], [-0.269, 2.037, 32.53]], "species": ["Rh", "Rh", "La", "Rh", "Rh", "La", "B", "B", "N", "N", "N", "N", "B", "B", "B", "B", "N", "N", "N", "N", "B", "B", "B", "B", "N", "N", "N", "N", "B", "B", "B", "B", "N", "N", "N", "N", "B", "B", "B", "B", "N", "N", "N", "N", "B", "B", "B", "B", "N", "N", "N", "N", "B", "B", "B", "B", "N", "N", "N", "N", "B", "B", "B", "B", "N", "N", "N", "N", "B", "B", "B", "B", "N", "N", "N", "N", "B", "B", "B", "B", "N", "N", "N", "N", "B", "B", "La", "Rh", "Rh", "La", "Rh", "Rh", "La", "Rh", "Rh", "La", "Rh", "Rh", "La"], "cartesian_positions_angstrom": [[1.274, 0.567, -13.249], [3.829, 0.543, -13.221], [5.104, 3.405, -12.158], [2.543, 1.816, -11.382], [2.555, 4.286, -10.663], [5.106, 1.212, -9.725], [1.483, 3.844, -8.879], [3.619, 3.843, -8.88], [3.841, 2.621, -8.122], [1.26, 2.621, -8.12], [1.261, 5.048, -8.083], [3.846, 5.046, -8.085], [2.553, 2.532, -7.256], [2.555, 0.021, -7.231], [5.106, 2.588, -7.226], [-0.001, 5.078, -7.2], [2.554, 1.282, -6.326], [5.108, 1.281, -6.325], [2.551, 3.829, -6.298], [-0.004, 3.83, -6.273], [1.275, 1.281, -5.421], [3.834, 1.281, -5.42], [3.823, 3.83, -5.402], [1.281, 3.83, -5.404], [3.828, 5.115, -4.509], [3.83, 2.551, -4.506], [1.279, 2.551, -4.507], [1.277, 0.004, -4.511], [2.556, 2.552, -3.609], [2.553, 0.003, -3.611], [5.11, 2.553, -3.61], [5.109, 0.002, -3.613], [2.555, 3.832, -2.71], [2.555, 1.278, -2.71], [5.11, 3.832, -2.71], [5.11, 1.278, -2.71], [3.832, 1.278, -1.807], [3.832, 3.832, -1.807], [1.278, 1.278, -1.807], [1.278, 3.832, -1.807], [3.832, 2.555, -0.903], [3.832, 5.11, -0.903], [1.278, 2.555, -0.903], [1.278, 5.11, -0.903], [0.0, 0.0, 0.0], [0.0, 2.555, 0.0], [2.555, 0.0, 0.0], [2.555, 2.555, 0.0], [0.0, 1.278, 0.903], [0.0, 3.832, 0.903], [2.555, 1.278, 0.903], [2.555, 3.832, 0.903], [1.278, 3.832, 1.807], [1.278, 1.278, 1.807], [3.832, 3.832, 1.807], [3.832, 1.278, 1.807], [1.278, 5.11, 2.71], [1.278, 2.555, 2.71], [3.832, 5.11, 2.71], [3.832, 2.555, 2.71], [2.558, 2.557, 3.616], [2.559, 0.002, 3.615], [-0.002, 2.556, 3.615], [-0.002, 0.001, 3.613], [2.56, 3.836, 4.512], [5.11, 1.275, 4.508], [5.105, 3.836, 4.508], [2.562, 1.277, 4.511], [1.276, 3.845, 5.411], [1.28, 1.276, 5.412], [3.839, 1.278, 5.429], [3.836, 3.837, 5.43], [1.275, 2.56, 6.277], [1.277, 0.005, 6.298], [3.838, 2.557, 6.322], [3.837, 0.002, 6.334], [2.533, 2.558, 7.206], [0.028, 2.558, 7.229], [2.571, 0.003, 7.254], [5.099, 0.003, 7.269], [2.492, 3.822, 8.092], [2.492, 1.295, 8.094], [0.069, 3.827, 8.118], [0.069, 1.288, 8.12], [1.287, 3.893, 8.944], [1.287, 1.229, 8.948], [3.795, 2.56, 9.692], [1.67, 5.106, 10.699], [1.218, 2.552, 10.987], [4.549, 5.11, 12.046], [2.182, 1.289, 13.148], [2.196, 3.817, 13.147], [4.837, 2.556, 14.178], [3.539, 0.002, 15.2], [0.98, -0.012, 15.174], [2.284, 2.561, 16.236], [4.83, 3.854, 17.264], [4.844, 1.296, 17.215], [2.279, 0.014, 18.277]]}, "structure_relaxed_in_r2scan": {"lattice_angstrom": [[5.11, 0.0, 0.0], [0.0, 5.11, 0.0], [-0.319, 2.126, 32.703]], "species": ["Rh", "Rh", "La", "Rh", "Rh", "La", "B", "B", "N", "N", "N", "N", "B", "B", "B", "B", "N", "N", "N", "N", "B", "B", "B", "B", "N", "N", "N", "N", "B", "B", "B", "B", "N", "N", "N", "N", "B", "B", "B", "B", "N", "N", "N", "N", "B", "B", "B", "B", "N", "N", "N", "N", "B", "B", "B", "B", "N", "N", "N", "N", "B", "B", "B", "B", "N", "N", "N", "N", "B", "B", "B", "B", "N", "N", "N", "N", "B", "B", "B", "B", "N", "N", "N", "N", "B", "B", "La", "Rh", "Rh", "La", "Rh", "Rh", "La", "Rh", "Rh", "La", "Rh", "Rh", "La"], "cartesian_positions_angstrom": [[1.276, 0.483, -13.303], [3.818, 0.44, -13.26], [5.103, 3.331, -12.252], [2.526, 1.809, -11.423], [2.558, 4.297, -10.659], [5.11, 1.223, -9.718], [1.517, 3.837, -8.848], [3.588, 3.834, -8.845], [3.85, 2.607, -8.136], [1.26, 2.609, -8.137], [1.26, 5.055, -8.109], [3.851, 5.053, -8.109], [2.555, 2.528, -7.253], [2.556, 0.02, -7.234], [5.109, 2.597, -7.218], [0.0, 5.07, -7.197], [2.554, 1.277, -6.346], [5.106, 1.281, -6.331], [2.561, 3.828, -6.304], [-0.0, 3.831, -6.276], [1.274, 1.282, -5.426], [3.832, 1.28, -5.42], [3.83, 3.831, -5.397], [1.284, 3.828, -5.407], [3.824, 5.116, -4.508], [3.823, 2.549, -4.507], [1.279, 2.551, -4.514], [1.28, 0.004, -4.523], [2.549, 2.551, -3.606], [2.547, 0.004, -3.608], [5.109, 2.553, -3.611], [5.112, 0.002, -3.613], [2.555, 3.832, -2.71], [2.555, 1.278, -2.71], [5.11, 3.832, -2.71], [5.11, 1.278, -2.71], [3.832, 1.278, -1.807], [3.832, 3.832, -1.807], [1.278, 1.278, -1.807], [1.278, 3.832, -1.807], [3.832, 2.555, -0.903], [3.832, 5.11, -0.903], [1.278, 2.555, -0.903], [1.278, 5.11, -0.903], [0.0, 0.0, 0.0], [0.0, 2.555, 0.0], [2.555, 0.0, 0.0], [2.555, 2.555, 0.0], [0.0, 1.278, 0.903], [0.0, 3.832, 0.903], [2.555, 1.278, 0.903], [2.555, 3.832, 0.903], [1.278, 3.832, 1.807], [1.278, 1.278, 1.807], [3.832, 3.832, 1.807], [3.832, 1.278, 1.807], [1.278, 5.11, 2.71], [1.278, 2.555, 2.71], [3.832, 5.11, 2.71], [3.832, 2.555, 2.71], [2.557, 2.558, 3.614], [2.557, 0.008, 3.611], [-0.003, 2.56, 3.612], [-0.002, 0.005, 3.611], [2.561, 3.842, 4.508], [5.102, 1.281, 4.512], [5.104, 3.84, 4.511], [2.562, 1.279, 4.516], [1.278, 3.846, 5.404], [1.274, 1.27, 5.407], [3.834, 1.28, 5.428], [3.832, 3.838, 5.424], [1.276, 2.559, 6.275], [1.277, 0.002, 6.312], [3.838, 2.56, 6.328], [3.835, 0.002, 6.342], [2.519, 2.555, 7.195], [0.04, 2.554, 7.214], [2.572, -0.0, 7.245], [5.094, 0.0, 7.257], [2.496, 3.818, 8.102], [2.494, 1.291, 8.103], [0.062, 3.824, 8.124], [0.064, 1.285, 8.126], [1.285, 3.975, 8.907], [1.286, 1.135, 8.912], [3.798, 2.556, 9.656], [1.555, 5.103, 10.735], [1.208, 2.547, 11.13], [4.429, 5.111, 12.072], [2.1, 1.266, 13.228], [2.112, 3.831, 13.224], [4.774, 2.559, 14.27], [3.48, 0.012, 15.3], [0.921, -0.001, 15.303], [2.223, 2.551, 16.35], [4.773, 3.851, 17.368], [4.79, 1.289, 17.361], [2.235, 0.004, 18.387]]}}, {"contact_face": "(110)", "contact_strains_percent": [0.2, -5.5], "area_angstrom2": 39.2, "formula": "B53La10N53Rh17", "electron_barrier_eV": 2.94, "hole_barrier_eV": 2.84, "interface_energy_J_per_m2": 3.68, "rough_electron_barriers_at_the_semiconductors_upper_and_lower_faces_from_the_field_in_its_middle_eV": [1.93, 3.94], "k_mesh": [6, 4, 1], "largest_force_eV_per_angstrom": 0.262, "relaxation_settled": true, "thickest_mixed_layer_angstrom": 0.0, "contact_atoms": 27, "contact_atoms_over_3.6_angstrom_from_the_semiconductors": 14, "structure_from_the_learned_potential": {"lattice_angstrom": [[5.11, 0.0, 0.0], [0.0, 7.665, 0.0], [1.212, 2.436, 29.82]], "species": ["La", "La", "Rh", "Rh", "Rh", "Rh", "Rh", "Rh", "La", "N", "La", "B", "B", "B", "B", "N", "N", "N", "N", "N", "N", "B", "B", "B", "B", "B", "B", "N", "N", "N", "N", "N", "N", "B", "B", "B", "B", "B", "B", "N", "N", "N", "N", "N", "N", "B", "B", "B", "B", "B", "B", "N", "N", "N", "N", "N", "N", "B", "B", "B", "B", "B", "B", "N", "N", "N", "N", "N", "N", "B", "B", "B", "B", "B", "B", "N", "N", "N", "N", "N", "N", "B", "B", "B", "B", "B", "B", "N", "N", "N", "N", "N", "N", "B", "B", "B", "B", "B", "B", "N", "N", "N", "N", "N", "N", "B", "B", "B", "B", "B", "B", "N", "N", "N", "N", "B", "Rh", "La", "La", "Rh", "Rh", "Rh", "Rh", "La", "La", "Rh", "Rh", "Rh", "Rh", "La", "La", "Rh", "Rh"], "cartesian_positions_angstrom": [[5.105, 1.089, -11.632], [2.552, 6.545, -11.578], [1.258, 3.923, -11.501], [3.84, 3.925, -11.509], [2.549, 1.865, -10.319], [5.106, 5.406, -9.457], [3.832, 7.633, -8.901], [1.276, 7.633, -8.9], [5.103, 2.566, -8.509], [2.546, 2.639, -8.448], [2.551, 5.042, -8.405], [-0.003, 5.162, -7.172], [0.0, 7.662, -7.153], [2.554, 0.003, -7.147], [2.552, 2.527, -7.071], [0.0, 3.948, -6.372], [5.109, 6.392, -6.35], [2.554, 1.263, -6.306], [-0.0, 1.2, -6.302], [2.553, 6.469, -6.289], [2.555, 3.746, -6.263], [1.28, 3.838, -5.435], [3.831, 3.841, -5.436], [1.309, 6.388, -5.406], [3.802, 6.391, -5.406], [1.242, 1.271, -5.398], [3.869, 1.273, -5.401], [1.284, 5.112, -4.516], [3.854, 2.556, -4.517], [1.257, 2.554, -4.513], [3.825, 5.114, -4.516], [1.271, 7.661, -4.49], [3.838, 7.664, -4.491], [2.556, 0.0, -3.596], [2.557, 2.555, -3.622], [2.556, 5.111, -3.611], [5.109, -0.0, -3.592], [5.11, 2.555, -3.608], [5.11, 5.11, -3.618], [2.555, 1.278, -2.71], [2.555, 3.832, -2.71], [2.555, 6.387, -2.71], [5.11, 1.278, -2.71], [5.11, 3.832, -2.71], [5.11, 6.387, -2.71], [3.832, 6.387, -1.807], [3.832, 1.278, -1.807], [3.832, 3.832, -1.807], [1.278, 6.387, -1.807], [1.278, 1.278, -1.807], [1.278, 3.832, -1.807], [3.832, 7.665, -0.903], [3.832, 2.555, -0.903], [3.832, 5.11, -0.903], [1.278, 7.665, -0.903], [1.278, 2.555, -0.903], [1.278, 5.11, -0.903], [0.0, 5.11, 0.0], [0.0, 0.0, 0.0], [0.0, 2.555, 0.0], [2.555, 5.11, 0.0], [2.555, 0.0, 0.0], [2.555, 2.555, 0.0], [0.0, 6.387, 0.903], [0.0, 1.278, 0.903], [0.0, 3.832, 0.903], [2.555, 6.387, 0.903], [2.555, 1.278, 0.903], [2.555, 3.832, 0.903], [1.278, 3.832, 1.807], [1.278, 6.387, 1.807], [1.278, 1.278, 1.807], [3.832, 3.832, 1.807], [3.832, 6.387, 1.807], [3.832, 1.278, 1.807], [1.278, 5.11, 2.71], [1.278, 7.665, 2.71], [1.278, 2.555, 2.71], [3.832, 5.11, 2.71], [3.832, 7.665, 2.71], [3.832, 2.555, 2.71], [2.555, 2.553, 3.6], [2.555, 5.103, 3.595], [2.556, -0.002, 3.592], [0.001, 2.549, 3.604], [0.001, 5.109, 3.597], [0.001, 0.005, 3.6], [2.551, 6.377, 4.495], [5.111, 6.389, 4.498], [2.556, 1.28, 4.517], [2.55, 3.825, 4.525], [-0.0, 3.823, 4.524], [0.005, 1.282, 4.533], [1.276, 6.383, 5.366], [3.834, 6.388, 5.364], [3.842, 3.844, 5.401], [1.263, 3.848, 5.405], [1.292, 1.268, 5.41], [3.825, 1.261, 5.412], [1.292, 7.664, 6.302], [3.826, -0.002, 6.308], [3.834, 5.1, 6.308], [1.266, 5.094, 6.322], [3.829, 2.54, 6.383], [1.289, 2.555, 6.385], [2.553, 7.379, 7.044], [5.094, 5.367, 7.072], [2.563, 2.839, 7.112], [5.112, 2.328, 7.269], [2.569, 5.166, 7.274], [0.044, 7.612, 7.315], [2.538, 6.428, 8.085], [5.094, 6.317, 8.1], [0.022, 1.183, 8.115], [2.602, 3.833, 8.164], [3.52, 3.687, 9.3], [5.076, 2.551, 9.633], [3.756, 7.575, 9.818], [1.199, 5.25, 9.864], [3.778, 4.434, 11.21], [1.178, 0.705, 11.41], [5.033, 6.375, 12.645], [2.48, 6.358, 12.664], [1.22, 3.553, 12.67], [3.776, 1.569, 12.684], [3.779, 4.445, 14.032], [1.206, 0.592, 14.112], [2.491, 2.527, 15.446], [5.043, 2.531, 15.452], [3.761, 7.342, 15.418], [1.211, 5.362, 15.474], [1.21, 0.574, 16.859], [3.764, 4.448, 16.827]]}, "structure_relaxed_in_r2scan": {"lattice_angstrom": [[5.11, 0.0, 0.0], [0.0, 7.665, 0.0], [1.188, 2.427, 29.801]], "species": ["La", "La", "Rh", "Rh", "Rh", "Rh", "Rh", "Rh", "La", "N", "La", "B", "B", "B", "B", "N", "N", "N", "N", "N", "N", "B", "B", "B", "B", "B", "B", "N", "N", "N", "N", "N", "N", "B", "B", "B", "B", "B", "B", "N", "N", "N", "N", "N", "N", "B", "B", "B", "B", "B", "B", "N", "N", "N", "N", "N", "N", "B", "B", "B", "B", "B", "B", "N", "N", "N", "N", "N", "N", "B", "B", "B", "B", "B", "B", "N", "N", "N", "N", "N", "N", "B", "B", "B", "B", "B", "B", "N", "N", "N", "N", "N", "N", "B", "B", "B", "B", "B", "B", "N", "N", "N", "N", "N", "N", "B", "B", "B", "B", "B", "B", "N", "N", "N", "N", "B", "Rh", "La", "La", "Rh", "Rh", "Rh", "Rh", "La", "La", "Rh", "Rh", "Rh", "Rh", "La", "La", "Rh", "Rh"], "cartesian_positions_angstrom": [[5.106, 1.074, -11.693], [2.542, 6.539, -11.64], [1.262, 3.891, -11.532], [3.831, 3.904, -11.504], [2.549, 1.873, -10.267], [5.106, 5.362, -9.503], [3.831, 7.606, -8.908], [1.273, 7.608, -8.908], [5.104, 2.536, -8.54], [2.544, 2.665, -8.428], [2.549, 5.044, -8.404], [-0.004, 5.167, -7.159], [-0.002, 7.668, -7.162], [2.552, 0.0, -7.15], [2.55, 2.528, -7.047], [-0.003, 3.947, -6.4], [5.107, 6.398, -6.343], [2.553, 1.255, -6.302], [-0.001, 1.206, -6.315], [2.553, 6.464, -6.297], [2.553, 3.758, -6.261], [1.282, 3.848, -5.442], [3.822, 3.846, -5.441], [1.311, 6.394, -5.407], [3.794, 6.398, -5.407], [1.238, 1.268, -5.408], [3.868, 1.266, -5.41], [1.283, 5.116, -4.514], [3.853, 2.555, -4.521], [1.259, 2.558, -4.521], [3.826, 5.118, -4.518], [1.272, 7.664, -4.498], [3.837, 7.665, -4.495], [2.553, 0.001, -3.613], [2.556, 2.552, -3.625], [2.556, 5.112, -3.614], [5.111, -0.001, -3.61], [5.111, 2.553, -3.616], [5.108, 5.114, -3.62], [2.555, 1.278, -2.71], [2.555, 3.832, -2.71], [2.555, 6.387, -2.71], [5.11, 1.278, -2.71], [5.11, 3.832, -2.71], [5.11, 6.387, -2.71], [3.832, 6.387, -1.807], [3.832, 1.278, -1.807], [3.832, 3.832, -1.807], [1.278, 6.387, -1.807], [1.278, 1.278, -1.807], [1.278, 3.832, -1.807], [3.832, 7.665, -0.903], [3.832, 2.555, -0.903], [3.832, 5.11, -0.903], [1.278, 7.665, -0.903], [1.278, 2.555, -0.903], [1.278, 5.11, -0.903], [0.0, 5.11, 0.0], [0.0, 0.0, 0.0], [0.0, 2.555, 0.0], [2.555, 5.11, 0.0], [2.555, 0.0, 0.0], [2.555, 2.555, 0.0], [0.0, 6.387, 0.903], [0.0, 1.278, 0.903], [0.0, 3.832, 0.903], [2.555, 6.387, 0.903], [2.555, 1.278, 0.903], [2.555, 3.832, 0.903], [1.278, 3.832, 1.807], [1.278, 6.387, 1.807], [1.278, 1.278, 1.807], [3.832, 3.832, 1.807], [3.832, 6.387, 1.807], [3.832, 1.278, 1.807], [1.278, 5.11, 2.71], [1.278, 7.665, 2.71], [1.278, 2.555, 2.71], [3.832, 5.11, 2.71], [3.832, 7.665, 2.71], [3.832, 2.555, 2.71], [2.558, 2.557, 3.608], [2.553, 5.105, 3.599], [2.556, 0.006, 3.602], [-0.002, 2.549, 3.606], [0.002, 5.108, 3.597], [0.001, 0.003, 3.601], [2.555, 6.379, 4.494], [5.112, 6.387, 4.5], [2.554, 1.288, 4.52], [2.555, 3.832, 4.525], [0.006, 3.822, 4.519], [0.005, 1.282, 4.529], [1.279, 6.38, 5.379], [3.835, 6.387, 5.375], [3.847, 3.849, 5.41], [1.268, 3.843, 5.419], [1.292, 1.276, 5.428], [3.825, 1.27, 5.429], [1.3, 7.659, 6.296], [3.826, -0.002, 6.301], [3.842, 5.108, 6.302], [1.271, 5.098, 6.32], [3.826, 2.554, 6.377], [1.287, 2.56, 6.383], [2.556, 7.364, 7.04], [5.093, 5.348, 7.106], [2.56, 2.843, 7.107], [5.1, 2.386, 7.316], [2.572, 5.166, 7.288], [0.058, 7.604, 7.326], [2.556, 6.435, 8.084], [5.102, 6.326, 8.112], [0.017, 1.188, 8.1], [2.591, 3.843, 8.149], [3.545, 3.732, 9.254], [5.1, 2.609, 9.578], [3.739, 7.574, 9.826], [1.188, 5.273, 9.864], [3.761, 4.443, 11.201], [1.152, 0.761, 11.426], [5.012, 6.382, 12.634], [2.457, 6.354, 12.621], [1.183, 3.536, 12.644], [3.742, 1.583, 12.688], [3.755, 4.436, 14.019], [1.18, 0.563, 14.101], [2.477, 2.5, 15.417], [5.032, 2.512, 15.462], [3.739, 7.284, 15.379], [1.186, 5.337, 15.42], [1.185, 0.53, 16.819], [3.74, 4.382, 16.841]]}}], "notes_on_the_results": {"notes": ["in cell 3 one or more of the contact's atoms have at least four N neighbours, as in their nitride, which the mixed layer's thickness can miss; the barrier is that of this reacted interface", "the search could add or remove atoms at the chemical potentials given, as if from a reservoir, and the interface energy includes what that gained; had the two crystals been their only source, with pure elements left over, the same cells would give 3.65 J/m², or less if those elements reacted in turn"]}, "run_times": ["structure search with the learned potential PET-MAD, 3 runs (99 to 133 atoms): 488 to 904 s each on 16 vCPUs (AMD EPYC, Intel Xeon).", "r²SCAN relaxation in our DFT code, 3 runs (99 to 133 atoms): 123 to 301 s each on 16 vCPUs (AMD EPYC).", "r²SCAN single point in our DFT code (129 atoms): 499 s on 16 vCPUs (AMD EPYC).", "r²SCAN single point in our DFT code, 2 runs (99 to 133 atoms): 62 to 86 s each on 16 vCPUs (AMD EPYC)."]}